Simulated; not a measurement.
{"step": "Ru(acac)3* + H* → Ru(acac)2* + Hacac*", "abbreviations": {"Hacac": "acetylacetone (enol), C5H8O2", "acac": "acetylacetonate, C5H7O2"}, "face": "Ru(10-15)", "about": "Part of a network of reactions for the thermal atomic layer deposition of Ru on itself. The slab was cut from the crystal at rev-vdW-DF2's lattice (a = 2.711, c = 4.276 Å), and is 7.2 Å thick, with its lowest 50% of atoms held. It has narrow (0001) terraces, between steps of both close-packed sorts. In rev-vdW-DF2's tests of this slab with Cl, CO and an adatom, a finer k-mesh than the energies' moved an energy of adsorption by up to 0.01 eV (0.6%), a wider cell (where the site was the same) by 0.01 eV (0.6%), and more held layers by 0.13 eV (7.0%), where the percentages are of those energies' mean size.", "method": "Plane-wave PAW DFT in our DFT code. rev-vdW-DF2 made the structures and vibrations, from starts that learned potentials proposed, and r²SCAN+rVV10, optB88-vdW and RPBE are single points on those structures. optB88-vdW is close kin to rev-vdW-DF2, so their agreement shows little, and RPBE has no dispersion, so it binds large fragments too weakly. A star marks what is adsorbed. Each fragment is alone in its cell on a clean face, where a film that grows is crowded and rough. Energies are electronic, with no zero-point energy unless they say so. The slab is Ru100, with its lowest 50 atoms held, in a cell of 1.69 nm² by 27.5 Å, with a dipole correction. Its k-mesh is 2×2 shifted for structures and 2×2 shifted for energies, which are extrapolated from a Gaussian smearing of 0.2 eV. Each energy had a search for lower electronic states. rev-vdW-DF2's also tested for a magnet, and the other methods have spin only where it found one. Wavenumbers are with the slab held still, so by the reduced mass the stretch of a bond to one of its atoms is too low, by up to about half where that atom is much the lighter. Reactants and products are each at their lowest found, and apart, from runs that aren't among those timed here. For a metal complex that any cycle doses, a whole silane, H2, O2, O3 and N2O, that is only among the forms in which it lands from the gas. Atoms count as bonded within 1.22 times the sum of their covalent radii plus 0.1 Å, and hollows of different stacking aren't told apart.", "search": "The learned potential PET-MAD began 64 scans, and refined the lowest. Another learned potential climbed from 32 copies of the lowest tops. A second search began from a low pose of Ru(acac)3* that DFT had relaxed. DFT tried 5 of the lowest paths, and a lower one may exist. Moves between sites and conformers are taken to be faster than the step. One calculator jumped between all these structures, which is the likely cause of any warning on its trajectory's energy.", "known_errors": ["Against 15 barriers of small molecules on Ru, Rh, Ir and NiAl, derived from measurements (three are those of functionals that match molecular beams, one of them RPBE), the mean absolute error was 0.41 eV (46% of the mean size) in rev-vdW-DF2, 0.50 (55%) in r²SCAN+rVV10, 0.35 (39%) in optB88-vdW and 0.16 (18%) in RPBE. On average rev-vdW-DF2 put the 7 from the gas 0.56 eV (77%) too low, the 5 splittings on the surface 0.29 eV (31%) too low and the 3 recombinations 0.28 eV (22%) too high. In rev-vdW-DF2, 29 differences between them of over 0.2 eV (0.87 on average) were 58% off, and 86% had the right sign. So rev-vdW-DF2 missed our pass mark (0.2 eV and 25%, with differences under 50% off and 85% right in sign). RPBE met it. Trends between faces are barely tested. No measured case had a halogen, a precursor or a large ligand, or was on Mo or a silicide.", "In all 26 whole reactions that were checked against tabulated enthalpies (of metal halides, carbonyls and RuO₄), all four methods put the way from the gaseous precursor to the film too far uphill, by a mean 1.6 to 1.9 eV a molecule (47% to 57% of the mean size). Their spread doesn't show this error, and how it's shared among the steps is unknown.", "A random 162 steps were searched again on PET-MAD alone, about three times as hard and from another seed. In rev-vdW-DF2 its top was over 0.1 eV lower (about 14% of a typical barrier) in 24, and that much higher in 11. Only 10 of the lower ones were converged saddles that lead to the products, and those were at most 0.5 eV lower.", "As a test of the program alone, VASP made r²SCAN+rVV10 single points on the same structures for 1099 steps of smaller fragments without spin. Its barriers differed from our DFT code's by a mean 0.004 eV (0.6% of their mean size), and by at most 0.03."], "outcome": "On the lowest proposed path DFT couldn't converge this step's saddle, so the barrier is only an estimate, which may be too high or too low. The top is no stationary point: DFT relaxed it with its reacting coordinates held where PET-MAD's path was highest, and with springs on any other bond within the adsorbate that was about to part. ", "reaction_energy_eV": {"rev-vdW-DF2": -1.23, "r²SCAN+rVV10": -1.23, "optB88-vdW": -0.99, "RPBE": -1.27, "range": "0.28 eV, 24% of their mean size (0.24 eV without RPBE)", "signs": "agree"}, "in_rev-vdW-DF2": {"apart": {"Ru(acac)3*": "Ru to 2 Ru; O to 1 Ru (×4); C to 1 Ru (×3); C to 2 Ru", "H*": "H to 2 Ru", "Ru(acac)2*": "Ru to 5 Ru; C to 1 Ru (×4); O to 1 Ru (×3)", "Hacac*": "O to 1 Ru (×2); C to 1 Ru (×2)"}, "at_the_top": {"bonds_to_the_slab_Å": {"Ru1–Ru(s)": [2.61, 3.06, 3.13], "O15–Ru(s)": [2.08], "O21–Ru(s)": [2.21], "C22–Ru(s)": [2.22], "C24–Ru(s)": [2.31, 2.48], "O29–Ru(s)": [1.98], "C34–Ru(s)": [2.28], "O35–Ru(s)": [2.06], "C36–Ru(s)": [2.25], "H44–Ru(s)": [1.82, 1.85, 1.88]}, "own_bonds_Å": {"C2–C6": 1.51, "Ru1–O7": 2.06, "C6–O7": 1.28, "C6–C8": 1.41, "C8–C10": 1.39, "C10–C11": 1.49, "Ru1–O15": 2.09, "C10–O15": 1.31, "C16–C20": 1.5, "Ru1–O21": 2.15, "C20–O21": 1.31, "C20–C22": 1.43, "C22–C24": 1.46, "C24–C25": 1.52, "C24–O29": 1.35, "C30–C34": 1.51, "Ru1–O35": 2.06, "C34–O35": 1.39, "C34–C36": 1.44, "C36–C38": 1.44, "C38–C39": 1.5, "Ru1–O43": 2.09, "C38–O43": 1.28}, "bader_charge_e": -1.35, "bader_charges_e": {"Ru1": 1.11, "C2": 0.02, "C6": 0.76, "O7": -1.07, "C8": -0.04, "C10": 0.65, "C11": 0.0, "O15": -1.1, "C16": -0.01, "C20": 0.68, "O21": -1.09, "C22": -0.13, "C24": 0.51, "C25": 0.02, "O29": -1.0, "C30": 0.04, "C34": 0.42, "O35": -0.99, "C36": -0.14, "C38": 0.77, "C39": -0.0, "O43": -1.06}, "work_function_eV": {"clean": 4.87, "with_it": 3.61}, "d_band_centre_of_the_bonded_atoms_when_clean_eV": -1.43, "largest_move_of_a_slab_atom_Å": 0.14, "wavenumbers_cm-1": "11 29 37 53 60 67 84 89 96 104 118 125 131 149 157 171 174 177 191 211 214 218 226 226 231 234 252 262 271 281 287 289 304 319 340 362 385 390 407 413 425 458 470 512 517 520 569 580 590 592 615 629 656 667 772 777 784 799 829 843 877 882 900 920 937 962 969 981 986 989 993 1000 1002 1005 1008 1009 1011 1102 1118 1179 1195 1201 1245 1252 1253 1260 1325 1327 1330 1340 1343 1344 1348 1353 1386 1393 1403 1405 1405 1407 1411 1416 1417 1420 1421 1421 1434 1440 1464 1473 1527 2785 2881 2895 2907 2917 2930 2945 2968 2971 2983 2984 3004 3016 3026 3034 3035 3039 3042 3048 3053 3108", "structure_Å": "Ru1 0.00 0.00 1.50; C2 0.43 0.09 5.80; H3 0.56 0.89 6.54; H4 1.35 -0.52 5.76; H5 -0.39 -0.58 6.11; C6 0.16 0.63 4.42; O7 -0.12 -0.26 3.55; C8 0.23 2.02 4.20; H9 0.36 2.65 5.08; C10 0.18 2.68 2.98; C11 0.22 4.17 2.89; H12 1.11 4.50 2.32; H13 0.22 4.65 3.88; H14 -0.67 4.53 2.33; O15 0.11 2.07 1.82; C16 -2.94 1.73 2.43; H17 -2.44 2.36 1.68; H18 -3.89 2.19 2.72; H19 -2.28 1.68 3.32; C20 -3.14 0.34 1.92; O21 -2.12 -0.28 1.35; C22 -4.40 -0.29 2.14; H23 -5.11 0.31 2.70; C24 -4.74 -1.71 1.99; C25 -6.07 -2.15 2.58; H26 -6.85 -1.38 2.46; H27 -6.41 -3.07 2.09; H28 -5.93 -2.36 3.66; O29 -3.79 -2.66 1.96; C30 4.11 -0.75 2.71; H31 3.87 -0.51 3.77; H32 4.62 0.12 2.27; H33 4.79 -1.61 2.68; C34 2.84 -1.06 1.96; O35 2.03 0.07 1.87; C36 2.29 -2.39 2.02; H37 2.94 -3.12 2.50; C38 0.92 -2.80 1.97; C39 0.59 -4.20 2.40; H40 0.99 -4.39 3.41; H41 1.05 -4.93 1.71; H42 -0.50 -4.35 2.39; O43 -0.08 -2.08 1.60; H44 0.22 -2.29 -0.40; Ru(s) -0.06 -0.79 -1.45; Ru(s) 1.98 0.26 -0.18; Ru(s) 0.60 2.60 -0.13; Ru(s) -2.66 -0.71 -0.74; Ru(s) -5.21 -0.50 0.08; Ru(s) -3.94 -2.98 0.02; Ru(s) 3.21 -2.12 -0.02; Ru(s) 1.28 -3.25 -1.52; Ru(s) -1.42 -3.15 -0.72"}}, "notes": ["Whatever has over nine atoms other than H is in a wider cell than the rest. Each energy is taken against its own cell's clean slab."], "run_times": ["a search for a fragment's poses with the learned potential PET-MAD (143 atoms): 3,993 s on 16 vCPUs (Intel Xeon).", "a search for a step's saddles with the learned potential PET-MAD, 2 runs (144 atoms): 8,578 to 9,175 s each on 16 vCPUs (Intel Xeon).", "rev-vdW-DF2 search for a saddle and its ends in our DFT code, with the learned potential PET-MAD choosing the steps, 3 runs (144 atoms): 4,012 to 12,911 s each on 16 vCPUs (AMD EPYC, Intel Xeon).", "rev-vdW-DF2 relaxation of a slab in our DFT code (100 atoms): 60 s on 16 vCPUs (AMD EPYC).", "rev-vdW-DF2 single point on a slab in our DFT code, with a search for lower electronic states, 3 runs (100 to 144 atoms): 54 to 794 s each on 16 vCPUs (AMD EPYC).", "r²SCAN+rVV10 single point on a slab in our DFT code, with a search for lower electronic states, 2 runs (100 to 144 atoms): 431 to 497 s each on 16 vCPUs (AMD EPYC).", "optB88-vdW single point on a slab in our DFT code, with a search for lower electronic states, 2 runs (100 to 144 atoms): 97 to 199 s each on 16 vCPUs (AMD EPYC, Intel Xeon).", "RPBE single point on a slab in our DFT code, with a search for lower electronic states, 2 runs (100 to 144 atoms): 89 to 99 s each on 16 vCPUs (Intel Xeon).", "searches for saddles and their ends with a learned potential, and not DFT (144 atoms): 39 s on one shared H100.", "rev-vdW-DF2 relaxation of a held top in our DFT code, with the learned potential PET-MAD choosing the steps (144 atoms): 248 s on 16 vCPUs (AMD EPYC).", "rev-vdW-DF2 force constants of an adsorbate by finite differences in our DFT code, 8 runs (144 atoms): 1,225 to 4,985 s each on 16 vCPUs (AMD EPYC, Intel Xeon)."]}